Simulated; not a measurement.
{"material": "amorphous SiO₂/largely crystalline HfO₂ with an oxide layer of 50% P and 50% W", "family": "dipole layers between amorphous silica and largely crystalline hafnia", "design": {"dopant": "W", "codopant": "P", "share": 50}, "added_cations_1e14_per_cm2": {"P": 3.63, "W": 3.63}, "method": "Learned potentials made this structure. NEP89 quenched the two films, and PET-MAD relaxed them, and then, with every mass set to 25 u, melted the middle of the stack at 5000 K, held it at 3200 K for 4.5 ps, cooled it to 1400 K in 9 ps and then to 100 K, and relaxed it. r²SCAN at 500 eV (PAW, Γ point, dipole correction) then relaxed it for up to 12 steps, towards 0.12 eV/Å. Atoms tagged 0 stayed where the potentials put them, and those tagged 2 moved as one body. The undoped stacks' and crystalline oxides' values were calculated beforehand in the DFT code, with the same PAW files. A threshold shift is the vacuum step of a blank, which is the same stack with a layer of HfO₂, less this stack's. In trials with P alone, no chain of bonds joined the silica to the hafnia in 3 of 16 cells. The shift of such a cell is that of two separate faces with the oxide between them, and not of a bonded gate stack.", "check_against_measurements": "This method missed its check: for six elements, differences between mean shifts were 0.32 V off, where 0.25 was allowed and predicting no change gives 0.44. That supports a large change's direction, and not its size. The other quantities are unchecked. No measured shift was compared for P. No measured shift was compared for W.", "limits": "There is no silicon channel, gate metal or fixed charge, and the layer was put at the interface by hand. The potentials have no explicit long-range electrostatics. PET-MAD's energies favour large dipoles more than r²SCAN's do, so it probably exaggerates differences between layers. The slab's free faces can set its gap. The melt's height is fixed by an assumed volume for each oxide, which the added thickness mostly repeats.", "note": "This is one small glass. Its step scatters from glass to glass by 0.6 to 1.2 V, depending on the layer, so only the mean of many is a prediction. A state's shares are as the DFT code divides it among the atoms, and another division would give other shares.", "zero_of_the_shifts": "The blank only adds HfO₂ to HfO₂, which should shift nothing, yet its vacuum step lies 0.26 ± 0.05 V from that of the stack with no layer, for an unknown cause. So the zero of these shifts is unsure by about that much, and those from the blank were mostly more negative than the measured ones.", "threshold_shift_of_all_cells_V": {"mean": -0.335, "standard_error": 0.097, "cells": 124, "mean_from_the_stack_with_no_layer": -0.058}, "r2SCAN": {"vacuum_step_hafnia_less_silica_eV": -2.194, "slab_gap_eV": 1.513, "highest_filled_state_shares": {"O": 0.95, "Si": 0.0, "Hf": 0.01, "W": 0.0, "P": 0.04}, "lowest_empty_state_shares": {"O": 0.39, "Si": 0.01, "Hf": 0.03, "W": 0.56, "P": 0.01}, "threshold_shift_V": 0.766, "largest_force_left_eV_per_angstrom": 0.089, "dopants": {"P": {"effective_coordination_number": 3.88, "oxygen_bond_angstrom": 1.537, "share_of_its_oxygens_on_Si": 0.14, "share_of_its_oxygens_on_Hf": 0.5}, "W": {"effective_coordination_number": 4.61, "oxygen_bond_angstrom": 1.849, "share_of_its_oxygens_on_Si": 0.16, "share_of_its_oxygens_on_Hf": 0.68}}, "Si_O_Si_bridges": 45, "oxygens_on_one_Si": 6, "O_O_bonds": 0}, "structure_from_the_learned_potentials": {"cell_angstrom": [10.5, 10.5, 31.0], "elements": "O Si Si Si O O O Si O O O Si Si O Si O Si Si Si O Si O O Si O O O Si Si O O O O O Si O O Si O O Si O O O O Si O O Si O O O O Si O Si O O O Si Si O O Si O O O O O O O O O O O O O O O Hf O O O Hf O O O Hf O O Hf O Hf O O O O Hf O O O Hf O O Hf O O Hf Hf Hf O O O Hf O Hf O O O O O Hf Hf Hf Hf O O O Hf Hf O O Hf O O O Hf Hf Hf O Hf O O O O W P O P O O O W O P O P O O O O O O O O W O O O O O O O W", "tags": "001111000001101110010001101001100011101001111100110101001111100011011110122121111112121212212111211222211221211221212212121221111222122211212221111111111111111111111111111111", "positions_angstrom": [[3.377, 3.662, 6.088], [4.443, 4.417, 7.072], [7.157, 6.54, 9.266], [3.84, 0.893, 12.648], [7.509, 6.855, 12.439], [2.256, 7.627, 11.835], [4.053, 10.207, 8.536], [3.452, 9.07, 7.534], [10.32, 10.194, 5.901], [0.429, 7.787, 7.184], [9.6, 4.135, 7.399], [1.506, 2.259, 11.267], [4.75, 9.794, 10.018], [0.727, 4.237, 5.444], [5.998, 2.681, 11.934], [4.462, 8.263, 10.496], [0.738, 7.245, 11.406], [1.226, 7.245, 8.533], [0.24, 4.218, 8.518], [3.959, 1.658, 16.074], [5.361, 7.169, 7.016], [0.87, 9.965, 8.356], [9.397, 2.346, 5.41], [8.368, 7.982, 11.622], [0.863, 1.242, 10.182], [4.699, 8.564, 6.629], [6.529, 4.058, 12.617], [9.644, 3.925, 5.812], [10.428, 0.563, 9.031], [2.389, 3.382, 10.506], [8.978, 0.258, 9.768], [4.219, 6.012, 6.949], [7.773, 5.666, 8.044], [6.551, 6.678, 6.024], [10.234, 4.342, 11.439], [4.955, 3.208, 10.814], [10.058, 3.847, 9.898], [0.819, 9.331, 6.856], [4.15, 0.12, 11.279], [2.749, 7.837, 8.371], [1.814, 3.294, 6.29], [8.184, 7.555, 10.023], [5.083, 1.852, 13.0], [3.504, 0.104, 14.088], [8.815, 4.715, 12.007], [3.712, 7.08, 11.315], [6.019, 4.172, 6.679], [0.948, 5.666, 8.629], [7.609, 0.198, 10.683], [7.155, 1.654, 11.334], [9.992, 1.498, 7.778], [9.932, 7.89, 12.119], [1.41, 1.772, 5.88], [3.791, 4.109, 10.149], [2.364, 9.515, 6.405], [7.235, 5.285, 6.534], [4.556, 6.582, 12.593], [0.378, 3.044, 12.143], [0.599, 7.8, 9.896], [8.29, 6.614, 17.061], [7.319, 5.306, 11.937], [4.112, 3.984, 8.596], [5.928, 7.349, 8.544], [10.37, 1.303, 6.196], [6.714, 5.473, 10.416], [2.403, 1.562, 12.399], [1.483, 3.366, 7.888], [7.896, 9.525, 11.788], [6.314, 10.182, 9.824], [0.687, 5.634, 11.545], [3.614, 5.695, 10.465], [8.346, 4.826, 5.418], [6.071, 3.992, 16.427], [3.418, 5.344, 23.772], [10.416, 0.093, 23.769], [5.152, 9.245, 21.047], [6.916, 7.872, 23.582], [1.647, 1.406, 21.871], [10.494, 0.249, 17.215], [3.391, 7.953, 21.492], [6.789, 4.239, 20.288], [4.978, 9.88, 18.146], [8.698, 9.189, 21.749], [10.417, 3.87, 25.158], [3.454, 6.462, 20.085], [8.666, 2.577, 25.529], [1.495, 4.001, 21.587], [1.667, 1.207, 24.052], [5.16, 1.661, 21.818], [5.166, 7.829, 25.537], [3.418, 3.869, 25.154], [7.983, 0.469, 17.756], [5.169, 1.206, 24.052], [8.726, 5.758, 18.405], [1.746, 6.726, 21.924], [7.005, 1.617, 15.594], [3.416, 2.618, 23.568], [10.379, 8.183, 21.465], [8.558, 6.724, 21.959], [1.671, 5.017, 25.588], [3.417, 0.091, 23.766], [8.667, 6.462, 24.069], [1.666, 2.576, 25.522], [4.584, 4.298, 21.416], [3.242, 2.716, 21.39], [8.667, 10.273, 25.586], [10.418, 5.346, 23.776], [7.122, 2.564, 21.497], [10.416, 9.126, 25.164], [4.897, 5.967, 16.351], [2.801, 3.718, 19.492], [5.167, 2.575, 25.524], [10.41, 2.622, 23.57], [3.657, 3.101, 17.758], [5.168, 5.016, 25.587], [1.606, 5.382, 20.149], [10.408, 7.873, 23.583], [8.664, 7.83, 25.544], [7.642, 8.962, 19.425], [6.916, 2.62, 23.569], [10.297, 9.416, 19.532], [8.666, 1.21, 24.054], [5.314, 0.442, 19.888], [5.169, 6.458, 24.065], [6.918, 3.869, 25.157], [3.418, 1.177, 20.013], [8.751, 1.474, 22.015], [8.448, 3.21, 17.625], [7.016, 8.231, 21.469], [3.417, 9.125, 25.161], [6.919, 5.345, 23.774], [1.668, 10.272, 25.582], [10.363, 2.643, 21.417], [5.166, 10.272, 25.583], [1.664, 7.83, 25.536], [8.669, 5.018, 25.59], [8.58, 5.431, 20.426], [1.552, 0.246, 19.923], [6.917, 9.124, 25.163], [1.046, 5.261, 17.934], [1.667, 6.459, 24.066], [6.918, 0.092, 23.769], [3.415, 7.87, 23.58], [8.788, 3.935, 21.707], [4.946, 5.044, 18.572], [5.28, 5.5, 20.253], [3.173, 0.527, 15.512], [6.786, 6.665, 20.079], [0.887, 1.39, 16.882], [0.095, 1.514, 19.83], [5.434, 2.11, 18.245], [6.741, 6.687, 16.96], [10.02, 4.412, 17.605], [8.94, 8.142, 17.12], [3.765, 9.052, 17.739], [1.628, 0.986, 15.503], [5.0, 7.262, 13.966], [3.464, 4.504, 16.51], [3.21, 9.705, 16.348], [5.48, 8.635, 13.731], [7.052, 1.214, 20.092], [2.644, 9.255, 18.762], [3.822, 7.093, 14.98], [10.407, 6.59, 20.212], [5.158, 6.802, 21.924], [6.848, 2.529, 17.015], [9.331, 5.53, 16.235], [2.031, 1.564, 17.893], [5.933, 6.171, 14.573], [1.723, 9.229, 21.322], [0.292, 2.82, 16.69], [10.115, 4.097, 19.526], [4.077, 7.612, 17.507], [8.865, 9.579, 18.32]]}, "structure_after_r2SCAN": {"cell_angstrom": [10.5, 10.5, 31.0], "elements": "O Si Si Si O O O Si O O O Si Si O Si O Si Si Si O Si O O Si O O O Si Si O O O O O Si O O Si O O Si O O O O Si O O Si O O O O Si O Si O O O Si Si O O Si O O O O O O O O O O O O O O O Hf O O O Hf O O O Hf O O Hf O Hf O O O O Hf O O O Hf O O Hf O O Hf Hf Hf O O O Hf O Hf O O O O O Hf Hf Hf Hf O O O Hf Hf O O Hf O O O Hf Hf Hf O Hf O O O O W P O P O O O W O P O P O O O O O O O O W O O O O O O O W", "tags": "001111000001101110010001101001100011101001111100110101001111100011011110122121111112121212212111211222211221211221212212121221111222122211212221111111111111111111111111111111", "positions_angstrom": [[3.377, 3.662, 6.088], [4.443, 4.417, 7.072], [7.162, 6.543, 9.259], [3.883, 0.9, 12.644], [7.534, 6.849, 12.428], [2.272, 7.609, 11.862], [4.053, 10.207, 8.536], [3.452, 9.07, 7.534], [10.32, 10.194, 5.901], [0.429, 7.787, 7.184], [9.6, 4.135, 7.399], [1.535, 2.237, 11.276], [4.76, 9.782, 10.012], [0.727, 4.237, 5.444], [6.034, 2.684, 11.911], [4.474, 8.255, 10.522], [0.757, 7.237, 11.409], [1.226, 7.245, 8.533], [0.24, 4.218, 8.518], [4.28, 1.698, 16.094], [5.361, 7.169, 7.016], [0.87, 9.965, 8.356], [9.397, 2.346, 5.41], [8.389, 7.979, 11.612], [0.868, 1.239, 10.19], [4.699, 8.564, 6.629], [6.551, 4.059, 12.607], [9.644, 3.925, 5.812], [10.428, 0.563, 9.031], [2.439, 3.352, 10.533], [8.984, 0.248, 9.765], [4.219, 6.012, 6.949], [7.773, 5.666, 8.044], [6.551, 6.678, 6.024], [10.261, 4.331, 11.44], [5.008, 3.193, 10.778], [10.07, 3.839, 9.903], [0.819, 9.331, 6.856], [4.19, 0.119, 11.286], [2.749, 7.837, 8.371], [1.814, 3.294, 6.29], [8.199, 7.555, 10.016], [5.104, 1.887, 12.989], [3.654, 0.135, 14.125], [8.843, 4.701, 12.017], [3.739, 7.073, 11.361], [6.019, 4.172, 6.679], [0.948, 5.666, 8.629], [7.621, 0.185, 10.676], [7.176, 1.64, 11.332], [9.992, 1.498, 7.778], [9.948, 7.881, 12.121], [1.41, 1.772, 5.88], [3.824, 4.098, 10.155], [2.364, 9.515, 6.405], [7.235, 5.285, 6.534], [4.568, 6.616, 12.673], [0.419, 3.043, 12.149], [0.619, 7.803, 9.906], [8.669, 6.75, 17.113], [7.353, 5.3, 11.928], [4.112, 3.984, 8.596], [5.928, 7.349, 8.544], [10.37, 1.303, 6.196], [6.736, 5.474, 10.416], [2.417, 1.508, 12.416], [1.483, 3.366, 7.888], [7.916, 9.519, 11.786], [6.326, 10.159, 9.826], [0.706, 5.627, 11.537], [3.669, 5.676, 10.529], [8.346, 4.826, 5.418], [6.457, 4.066, 16.555], [3.823, 5.497, 23.858], [10.822, 0.246, 23.854], [5.547, 9.376, 21.136], [7.322, 8.024, 23.667], [2.052, 1.547, 21.96], [10.782, 0.427, 17.356], [3.792, 8.093, 21.579], [7.207, 4.386, 20.366], [5.313, 9.99, 18.223], [9.105, 9.326, 21.86], [10.823, 4.023, 25.243], [3.861, 6.594, 20.185], [9.071, 2.729, 25.615], [1.904, 4.142, 21.647], [2.072, 1.359, 24.137], [5.562, 1.79, 21.9], [5.572, 7.981, 25.623], [3.823, 4.021, 25.24], [8.286, 0.603, 17.829], [5.574, 1.358, 24.137], [9.1, 5.902, 18.469], [2.147, 6.866, 22.01], [7.448, 1.754, 15.64], [3.821, 2.77, 23.654], [10.783, 8.316, 21.546], [8.969, 6.869, 22.036], [2.076, 5.169, 25.674], [3.822, 0.243, 23.851], [9.073, 6.615, 24.154], [2.072, 2.729, 25.608], [5.005, 4.416, 21.492], [3.649, 2.841, 21.452], [9.073, 10.426, 25.671], [10.823, 5.499, 23.862], [7.518, 2.717, 21.577], [10.822, 9.278, 25.25], [5.223, 6.055, 16.429], [3.234, 3.819, 19.557], [5.573, 2.728, 25.609], [10.815, 2.774, 23.656], [4.042, 3.114, 17.818], [5.573, 5.168, 25.673], [2.018, 5.507, 20.204], [10.814, 8.025, 23.668], [9.07, 7.982, 25.629], [8.013, 9.154, 19.55], [7.321, 2.772, 23.655], [10.659, 9.556, 19.636], [9.072, 1.362, 24.14], [5.72, 0.564, 19.947], [5.575, 6.61, 24.151], [7.324, 4.021, 25.242], [3.821, 1.284, 20.092], [9.148, 1.626, 22.099], [8.876, 3.331, 17.668], [7.425, 8.379, 21.556], [3.823, 9.277, 25.246], [7.325, 5.497, 23.859], [2.074, 10.424, 25.668], [10.767, 2.782, 21.503], [5.572, 10.424, 25.669], [2.07, 7.982, 25.621], [9.074, 5.17, 25.675], [8.992, 5.574, 20.498], [1.944, 0.368, 19.999], [7.323, 9.276, 25.249], [1.452, 5.416, 17.997], [2.073, 6.612, 24.151], [7.324, 0.244, 23.854], [3.82, 8.022, 23.666], [9.203, 4.085, 21.783], [5.386, 5.236, 18.658], [5.692, 5.644, 20.34], [3.456, 0.576, 15.563], [7.188, 6.819, 20.158], [1.232, 1.515, 16.993], [0.503, 1.655, 19.918], [5.816, 2.172, 18.309], [7.131, 6.782, 16.917], [10.424, 4.572, 17.669], [9.293, 8.291, 17.251], [4.111, 9.149, 17.81], [1.916, 1.045, 15.623], [5.108, 7.276, 14.014], [3.848, 4.561, 16.638], [3.551, 9.765, 16.41], [5.598, 8.639, 13.767], [7.446, 1.381, 20.171], [2.981, 9.349, 18.826], [4.014, 7.126, 15.118], [10.821, 6.722, 20.292], [5.564, 6.934, 22.016], [7.278, 2.608, 17.094], [9.747, 5.703, 16.307], [2.398, 1.621, 17.995], [6.082, 6.181, 14.574], [2.129, 9.361, 21.407], [0.733, 2.968, 16.782], [10.508, 4.248, 19.581], [4.456, 7.713, 17.597], [9.226, 9.751, 18.413]]}, "run_times": ["melt and quench of 2 cells with the learned potential PET-MAD, 64 runs (174 atoms): 2,220 to 6,675 s each on 4 vCPUs (AMD EPYC, Intel Xeon).", "r²SCAN relaxation, 128 runs (174 atoms): 137 to 687 s each on 16 vCPUs (AMD EPYC, Intel Xeon).", "HSE06 single point, 4 runs (174 atoms): 412 to 804 s each on 16 vCPUs (AMD EPYC, Intel Xeon)."]}